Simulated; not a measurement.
{"material": "amorphous SiO₂/largely crystalline HfO₂ with an oxide layer of 75% Ge and 25% Nb", "family": "dipole layers between amorphous silica and largely crystalline hafnia", "design": {"dopant": "Nb", "codopant": "Ge", "share": 75}, "added_cations_1e14_per_cm2": {"Ge": 5.44, "Nb": 1.81}, "method": "Learned potentials made this structure. NEP89 quenched the two films, and PET-MAD relaxed them, and then, with every mass set to 25 u, melted the middle of the stack at 5000 K, held it at 3200 K for 4.5 ps, cooled it to 1400 K in 9 ps and then to 100 K, and relaxed it. r²SCAN at 500 eV (PAW, Γ point, dipole correction) then relaxed it for up to 12 steps, towards 0.12 eV/Å. Atoms tagged 0 stayed where the potentials put them, and those tagged 2 moved as one body. The undoped stacks' and crystalline oxides' values were calculated beforehand in the DFT code, with the same PAW files. A threshold shift is the vacuum step of a blank, which is the same stack with a layer of HfO₂, less this stack's.", "check_against_measurements": "This method missed its check: for six elements, differences between mean shifts were 0.32 V off, where 0.25 was allowed and predicting no change gives 0.44. That supports a large change's direction, and not its size. The other quantities are unchecked. No measured shift was compared for Ge. No measured shift was compared for Nb.", "limits": "There is no silicon channel, gate metal or fixed charge, and the layer was put at the interface by hand. The potentials have no explicit long-range electrostatics. PET-MAD's energies favour large dipoles more than r²SCAN's do, so it probably exaggerates differences between layers. The slab's free faces can set its gap. The melt's height is fixed by an assumed volume for each oxide, which the added thickness mostly repeats.", "note": "This is one small glass. Its step scatters from glass to glass by 0.6 to 1.2 V, depending on the layer, so only the mean of many is a prediction. A state's shares are as the DFT code divides it among the atoms, and another division would give other shares.", "zero_of_the_shifts": "The blank only adds HfO₂ to HfO₂, which should shift nothing, yet its vacuum step lies 0.26 ± 0.05 V from that of the stack with no layer, for an unknown cause. So the zero of these shifts is unsure by about that much, and those from the blank were mostly more negative than the measured ones. This layer's mean shift is negative from the blank and positive from the stack with no layer, so the calculation doesn't show which way it moves a threshold.", "threshold_shift_of_all_cells_V": {"mean": -0.084, "standard_error": 0.078, "cells": 128, "mean_from_the_stack_with_no_layer": 0.18}, "r2SCAN": {"vacuum_step_hafnia_less_silica_eV": -1.464, "slab_gap_eV": 3.433, "highest_filled_state_shares": {"O": 0.95, "Si": 0.0, "Hf": 0.05, "Ge": 0.01, "Nb": 0.0}, "lowest_empty_state_shares": {"O": 0.34, "Si": 0.0, "Hf": 0.12, "Ge": 0.0, "Nb": 0.54}, "threshold_shift_V": 1.01, "largest_force_left_eV_per_angstrom": 0.109, "dopants": {"Ge": {"effective_coordination_number": 4.27, "oxygen_bond_angstrom": 1.781, "share_of_its_oxygens_on_Si": 0.35, "share_of_its_oxygens_on_Hf": 0.57}, "Nb": {"effective_coordination_number": 5.31, "oxygen_bond_angstrom": 1.951, "share_of_its_oxygens_on_Si": 0.0, "share_of_its_oxygens_on_Hf": 0.92}}, "Si_O_Si_bridges": 41, "oxygens_on_one_Si": 14, "O_O_bonds": 0}, "structure_from_the_learned_potentials": {"cell_angstrom": [10.5, 10.5, 30.0], "elements": "O O Si Si Si O O O Si O O Si O O Si O Si O Si Si O O O O O Si O Si O O O O Si O Si Si O O Si O O O O Si O O O O O O Si O O Si O O O O O O Si O Si O Si Si O O O Si Si O O O O O O O Hf O O Hf O Hf O Hf Hf O Hf O Hf Hf O O Hf O O O Hf O O O O O O Hf O O Hf O O Hf O O Hf O Hf O Hf O Hf Hf Hf O Hf O Hf O O O Hf O O O O O O O O O Hf O O Hf O O O Ge O O O O O Nb Nb O O Ge O O O O Ge O O O Ge Ge Ge", "tags": "1110001110011001101110100001111000000010001001111010111100111110101110002211112111212211122112112221222112211121111121111221221112121211221111121111111111111111111111111", "positions_angstrom": [[3.721, 0.631, 10.542], [8.665, 0.125, 11.521], [0.966, 6.235, 11.95], [5.177, 0.056, 7.145], [10.236, 8.836, 7.531], [8.065, 0.122, 8.844], [7.632, 4.207, 12.008], [6.029, 2.31, 12.936], [6.489, 2.334, 14.501], [1.141, 4.42, 7.925], [4.697, 5.555, 5.965], [0.949, 3.165, 11.679], [8.604, 9.218, 14.989], [2.021, 5.082, 5.56], [1.091, 3.98, 6.358], [10.398, 7.389, 11.412], [7.395, 8.275, 15.666], [6.965, 6.523, 7.108], [7.543, 0.453, 10.377], [4.563, 4.085, 9.47], [0.922, 6.577, 9.287], [5.476, 10.496, 8.708], [8.647, 6.921, 9.515], [4.266, 1.364, 6.746], [8.49, 2.088, 7.116], [3.159, 6.142, 6.09], [2.283, 10.496, 5.775], [4.853, 10.039, 10.136], [0.748, 4.733, 11.324], [1.916, 2.511, 10.562], [4.07, 8.62, 10.268], [9.384, 10.019, 6.735], [2.674, 8.983, 6.288], [4.204, 9.258, 6.866], [2.622, 1.268, 6.758], [8.585, 3.684, 6.772], [8.774, 4.814, 7.952], [2.877, 6.382, 7.678], [2.902, 1.679, 9.623], [6.706, 0.15, 6.539], [2.934, 7.616, 5.407], [1.292, 8.655, 7.12], [0.872, 8.643, 14.358], [8.154, 0.487, 7.266], [1.854, 2.555, 6.18], [2.446, 6.777, 11.554], [3.214, 4.957, 9.737], [7.596, 3.523, 14.686], [5.314, 3.886, 10.874], [9.471, 7.399, 7.338], [6.535, 3.085, 11.575], [7.084, 4.106, 6.181], [8.5, 7.297, 16.425], [9.877, 0.839, 12.292], [6.263, 10.088, 10.943], [2.915, 9.103, 12.608], [10.009, 3.853, 5.926], [5.543, 4.683, 8.328], [0.669, 10.363, 12.286], [6.473, 7.782, 14.481], [10.171, 7.559, 9.804], [0.765, 6.108, 13.529], [1.67, 9.707, 13.417], [2.164, 1.002, 8.318], [3.54, 7.95, 11.666], [2.068, 5.464, 8.741], [10.084, 2.276, 11.568], [3.997, 2.673, 8.963], [4.835, 6.925, 19.213], [8.352, 6.4, 7.971], [6.032, 5.204, 6.855], [10.206, 9.215, 9.112], [9.375, 3.368, 22.949], [1.869, 10.229, 22.33], [9.789, 1.71, 20.934], [2.192, 9.99, 19.288], [1.008, 3.463, 16.124], [5.407, 4.456, 19.788], [3.312, 8.629, 22.778], [7.685, 5.948, 18.657], [7.216, 2.839, 18.134], [2.537, 7.097, 16.378], [9.953, 8.713, 24.593], [5.856, 3.738, 21.67], [1.9, 1.634, 24.255], [3.08, 1.593, 22.592], [3.534, 1.135, 19.058], [5.069, 5.722, 21.851], [1.093, 1.92, 14.834], [4.129, 3.411, 22.745], [8.686, 1.45, 22.744], [6.565, 9.932, 18.407], [7.546, 8.324, 19.34], [6.81, 4.785, 23.489], [5.869, 0.088, 21.673], [3.358, 5.507, 16.985], [9.766, 7.063, 22.708], [7.212, 7.776, 24.52], [5.937, 6.649, 23.568], [1.63, 4.123, 18.728], [9.88, 10.204, 22.454], [1.504, 3.585, 22.455], [1.98, 8.681, 24.409], [7.584, 4.659, 21.044], [2.242, 6.917, 18.781], [0.626, 6.955, 24.168], [1.723, 6.844, 22.47], [7.241, 0.973, 14.955], [6.522, 6.333, 20.279], [2.537, 5.119, 20.72], [1.892, 5.06, 24.478], [0.594, 10.398, 20.661], [5.864, 4.543, 16.994], [6.432, 8.906, 16.76], [10.101, 7.139, 14.734], [9.85, 3.318, 18.85], [8.719, 5.272, 22.71], [8.157, 0.357, 17.435], [0.73, 3.497, 20.464], [1.451, 2.942, 13.202], [8.699, 1.651, 19.017], [3.023, 5.205, 22.769], [0.511, 3.417, 24.149], [4.877, 9.764, 19.74], [8.382, 8.572, 23.115], [9.895, 1.452, 24.437], [1.015, 6.74, 20.48], [10.333, 5.156, 21.144], [7.351, 0.516, 20.069], [7.379, 10.366, 23.113], [3.633, 5.013, 18.882], [9.916, 5.243, 24.49], [9.734, 1.19, 13.935], [5.396, 8.42, 22.331], [7.468, 7.023, 22.012], [2.782, 8.163, 20.905], [3.941, 6.796, 23.83], [4.307, 0.053, 23.016], [10.368, 0.485, 18.85], [4.591, 1.579, 20.887], [9.233, 7.714, 18.341], [6.817, 2.033, 22.214], [2.014, 1.737, 20.615], [0.687, 10.302, 24.043], [0.329, 8.767, 17.311], [10.366, 0.812, 16.216], [2.231, 1.019, 17.298], [7.482, 4.566, 17.637], [3.63, 7.135, 14.773], [7.142, 2.033, 10.5], [5.748, 5.247, 13.862], [5.234, 2.433, 15.529], [10.322, 6.174, 18.763], [3.551, 8.348, 19.128], [0.267, 4.563, 17.377], [0.638, 6.221, 16.227], [5.286, 1.023, 17.91], [0.914, 10.406, 17.515], [4.902, 7.366, 12.291], [8.583, 6.178, 13.877], [3.421, 8.68, 17.297], [8.977, 4.526, 16.733], [5.106, 6.86, 13.93], [3.922, 3.019, 18.231], [2.191, 0.374, 14.416], [10.435, 8.494, 20.154], [5.431, 2.758, 17.258], [7.465, 4.919, 13.605], [8.772, 0.4, 15.521]]}, "structure_after_r2SCAN": {"cell_angstrom": [10.5, 10.5, 30.0], "elements": "O O Si Si Si O O O Si O O Si O O Si O Si O Si Si O O O O O Si O Si O O O O Si O Si Si O O Si O O O O Si O O O O O O Si O O Si O O O O O O Si O Si O Si Si O O O Si Si O O O O O O O Hf O O Hf O Hf O Hf Hf O Hf O Hf Hf O O Hf O O O Hf O O O O O O Hf O O Hf O O Hf O O Hf O Hf O Hf O Hf Hf Hf O Hf O Hf O O O Hf O O O O O O O O O Hf O O Hf O O O Ge O O O O O Nb Nb O O Ge O O O O Ge O O O Ge Ge Ge", "tags": "1110001110011001101110100001111000000010001001111010111100111110101110002211112111212211122112112221222112211121111121111221221112121211221111121111111111111111111111111", "positions_angstrom": [[3.739, 0.632, 10.538], [8.734, 0.188, 11.521], [1.04, 6.284, 11.929], [5.177, 0.056, 7.145], [10.236, 8.836, 7.531], [8.065, 0.122, 8.844], [7.71, 4.298, 11.931], [6.129, 2.402, 12.884], [6.6, 2.452, 14.434], [1.141, 4.42, 7.925], [4.697, 5.555, 5.965], [1.049, 3.203, 11.706], [8.785, 9.411, 14.898], [2.021, 5.082, 5.56], [1.091, 3.98, 6.358], [10.439, 7.419, 11.407], [7.531, 8.507, 15.554], [6.965, 6.523, 7.108], [7.596, 0.502, 10.381], [4.57, 4.087, 9.464], [0.923, 6.57, 9.289], [5.476, 10.496, 8.708], [8.656, 6.918, 9.519], [4.266, 1.364, 6.746], [8.49, 2.088, 7.116], [3.159, 6.142, 6.09], [2.283, 10.496, 5.775], [4.896, 10.065, 10.142], [0.812, 4.767, 11.355], [2.006, 2.55, 10.582], [4.143, 8.631, 10.218], [9.384, 10.019, 6.735], [2.674, 8.983, 6.288], [4.204, 9.258, 6.866], [2.622, 1.268, 6.758], [8.585, 3.684, 6.772], [8.774, 4.814, 7.952], [2.877, 6.382, 7.678], [2.931, 1.682, 9.615], [6.706, 0.15, 6.539], [2.934, 7.616, 5.407], [1.292, 8.655, 7.12], [1.198, 8.681, 14.479], [8.154, 0.487, 7.266], [1.854, 2.555, 6.18], [2.51, 6.827, 11.506], [3.216, 4.949, 9.732], [7.755, 3.598, 14.6], [5.356, 3.921, 10.852], [9.471, 7.399, 7.338], [6.617, 3.163, 11.518], [7.084, 4.106, 6.181], [8.604, 7.514, 16.332], [9.972, 0.87, 12.294], [6.302, 10.162, 10.955], [3.039, 9.157, 12.554], [10.009, 3.853, 5.926], [5.543, 4.683, 8.328], [0.706, 10.31, 12.349], [6.655, 8.012, 14.332], [10.178, 7.561, 9.799], [0.892, 6.225, 13.519], [1.838, 9.773, 13.42], [2.164, 1.002, 8.318], [3.626, 7.975, 11.62], [2.068, 5.464, 8.741], [10.209, 2.289, 11.556], [4.029, 2.667, 8.952], [4.928, 7.27, 19.083], [8.352, 6.4, 7.971], [6.032, 5.204, 6.855], [10.206, 9.215, 9.112], [9.496, 3.752, 22.844], [1.99, 10.612, 22.225], [9.88, 2.067, 20.836], [2.264, 10.362, 19.084], [1.093, 3.724, 16.077], [5.498, 4.803, 19.688], [3.432, 9.013, 22.673], [7.759, 6.27, 18.546], [7.316, 3.164, 18.027], [2.612, 7.469, 16.177], [10.074, 9.096, 24.488], [5.982, 4.124, 21.561], [2.021, 2.018, 24.15], [3.201, 1.976, 22.487], [3.656, 1.497, 18.952], [5.205, 6.121, 21.739], [1.325, 2.046, 14.918], [4.25, 3.794, 22.639], [8.807, 1.833, 22.639], [6.654, 10.221, 18.285], [7.632, 8.638, 19.253], [6.931, 5.168, 23.384], [5.99, 0.45, 21.562], [3.375, 5.862, 16.895], [9.887, 7.446, 22.602], [7.333, 8.159, 24.415], [6.058, 7.032, 23.463], [1.717, 4.426, 18.696], [10.001, 10.587, 22.348], [1.625, 3.968, 22.35], [2.101, 9.064, 24.303], [7.7, 5.048, 20.939], [2.313, 7.273, 18.693], [0.747, 7.339, 24.063], [1.844, 7.228, 22.365], [7.317, 1.078, 14.899], [6.625, 6.717, 20.171], [2.69, 5.562, 20.622], [2.013, 5.443, 24.373], [0.698, 10.732, 20.571], [5.977, 4.852, 16.854], [6.577, 9.163, 16.645], [10.193, 7.283, 14.661], [9.921, 3.64, 18.761], [8.84, 5.656, 22.604], [8.272, 0.635, 17.361], [0.765, 3.792, 20.389], [1.565, 3.013, 13.226], [8.777, 1.956, 18.898], [3.144, 5.589, 22.664], [0.632, 3.801, 24.044], [4.96, 10.093, 19.594], [8.503, 8.956, 23.01], [10.016, 1.836, 24.332], [1.112, 7.076, 20.391], [10.456, 5.498, 21.073], [7.444, 0.818, 19.956], [7.5, 10.749, 23.008], [3.714, 5.356, 18.769], [10.037, 5.626, 24.384], [9.86, 1.316, 13.909], [5.517, 8.804, 22.226], [7.59, 7.417, 21.906], [2.884, 8.61, 20.789], [4.062, 7.179, 23.725], [4.428, 0.437, 22.911], [10.496, 0.859, 18.774], [4.679, 1.91, 20.761], [9.334, 8.02, 18.24], [6.937, 2.404, 22.07], [2.114, 2.094, 20.514], [0.808, 10.686, 23.938], [0.396, 9.073, 17.279], [10.475, 1.035, 16.17], [2.312, 1.354, 17.068], [7.589, 4.893, 17.519], [3.859, 7.381, 14.702], [7.224, 2.092, 10.461], [5.93, 5.399, 13.875], [5.348, 2.66, 15.445], [10.403, 6.5, 18.711], [3.624, 8.663, 18.991], [0.384, 4.847, 17.306], [0.727, 6.497, 16.183], [5.4, 1.349, 17.821], [1.057, 10.689, 17.49], [5.0, 7.376, 12.204], [8.725, 6.258, 13.811], [3.492, 9.012, 17.155], [9.092, 4.84, 16.634], [5.307, 7.014, 13.86], [4.025, 3.353, 18.096], [2.352, 0.486, 14.343], [10.545, 8.852, 20.091], [5.552, 3.078, 17.146], [7.611, 5.001, 13.535], [8.912, 0.614, 15.402]]}, "run_times": ["melt and quench of 2 cells with the learned potential PET-MAD, 64 runs (169 atoms): 3,325 to 6,371 s each on 4 vCPUs (AMD EPYC, Intel Xeon).", "r²SCAN relaxation, 128 runs (169 atoms): 109 to 1,990 s each on 16 vCPUs (AMD EPYC, Intel Xeon).", "HSE06 single point, 4 runs (169 atoms): 419 to 728 s each on 16 vCPUs (AMD EPYC, Intel Xeon)."]}